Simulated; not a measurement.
{"formula": "Cs2Pd3S4", "space_group": "Fmmm", "property": "Seebeck coefficient against doping and temperature", "of": {"carriers": "holes"}, "method": {"name": "Boltzmann equation at a constant relaxation time, on r²SCAN's bands with spin–orbit coupling and without rVV10", "program": "The DFT code and BoltzTraP2 26.3.1", "known_error": "In our only tests with gaps over 1 eV in r²SCAN, on three oxides and TiCoSb, whose gaps reach 2.2 eV, it fell short of all 14 measured coefficients, typically by a third."}, "notes": ["BoltzTraP2 interpolated the bands from 410 k-points that symmetry leaves distinct, and misses further points near the edges by about 1 meV.", "Each mass is that of one parabolic band with as many holes and the same conductivity or Seebeck coefficient.", "The values without an axis are for grains of all orientations side by side.", "While one sign of carrier conducts, the coefficient depends on how the relaxation time changes with energy, and not on its length. The second set of values has scattering in proportion to the density of states, which in doped crystals missed measurements by more, nearly always falling short, and sometimes had the wrong sign.", "Doping only moves the Fermi level in the static crystal's bands, which is crude at 10²¹ per cm³. Phonon drag and polarons are left out, and whether the crystal can be so doped or so heated isn't calculated.", "The remaining notes are on the crystal's structure and ground state.", "The gap in r²SCAN+rVV10 is typically 20 to 30% too narrow, by our tests."], "caution": "Some of these results are doubtful; see the notes after them.", "values": {"net_doping_per_cm3": [1e+18, 1e+19, 1e+20, 1e+21], "seebeck_coefficient_microvolt_per_K": {"300 K": [651, 454, 268, 119], "600 K": [769, 571, 374, 186], "900 K": [724, 618, 421, 226]}, "seebeck_coefficient_with_scattering_by_density_of_states_microvolt_per_K": {"300 K": [537, 340, 151, 12], "600 K": [671, 473, 277, 96], "900 K": [664, 549, 352, 166]}, "seebeck_coefficient_by_axis_microvolt_per_K": {"a": {"300 K": [694, 497, 309, 146], "600 K": [796, 597, 400, 207], "900 K": [744, 639, 442, 246]}, "b": {"300 K": [634, 437, 251, 103], "600 K": [757, 558, 362, 176], "900 K": [687, 613, 416, 223]}, "c": {"300 K": [627, 430, 243, 97], "600 K": [742, 544, 347, 158], "900 K": [727, 586, 388, 191]}}, "conductivity_over_relaxation_time_1e18_per_ohm_m_s": {"300 K": [0.0078, 0.077, 0.72, 4.9], "600 K": [0.0036, 0.036, 0.35, 3.0], "900 K": [0.0025, 0.024, 0.23, 2.1]}, "conductivity_over_relaxation_time_by_axis_1e18_per_ohm_m_s": {"a": {"300 K": [0.0075, 0.075, 0.73, 6.3], "600 K": [0.0047, 0.047, 0.46, 4.2], "900 K": [0.0036, 0.034, 0.34, 3.2]}, "b": {"300 K": [0.0072, 0.071, 0.65, 3.9], "600 K": [0.003, 0.03, 0.29, 2.3], "900 K": [0.002, 0.019, 0.18, 1.6]}, "c": {"300 K": [0.0087, 0.086, 0.77, 4.4], "600 K": [0.0033, 0.033, 0.32, 2.5], "900 K": [0.0019, 0.019, 0.18, 1.6]}}, "undoped_seebeck_coefficient_microvolt_per_K": {"900 K": -659}, "undoped_seebeck_coefficient_with_scattering_by_density_of_states_microvolt_per_K": {"900 K": -627}, "undoped_seebeck_coefficient_by_axis_microvolt_per_K": {"a": {"900 K": -655}, "b": {"900 K": -747}, "c": {"900 K": -501}}, "undoped_conductivity_over_relaxation_time_1e18_per_ohm_m_s": {"900 K": 0.0014}, "undoped_conductivity_over_relaxation_time_by_axis_1e18_per_ohm_m_s": {"a": {"900 K": 0.0021}, "b": {"900 K": 0.0015}, "c": {"900 K": 0.00076}}, "undoped_carriers_of_each_sign_per_cm3": {"900 K": 9.7e+16}, "fermi_level_below_the_valence_band_top_eV": {"300 K": [-0.13, -0.07, 0.0, 0.07], "600 K": [-0.35, -0.23, -0.11, 0.02], "900 K": [-0.59, -0.41, -0.23, -0.04]}, "conductivity_mass_in_electron_masses": {"300 K": [3.6, 3.6, 3.9, 5.8], "600 K": [7.8, 7.8, 7.9, 9.5], "900 K": [12, 12, 12, 13]}, "seebeck_mass_in_electron_masses": {"300 K": [3.4, 3.4, 3.6, 4.5], "600 K": [4.2, 4.2, 4.2, 4.2], "900 K": [4.1, 4.1, 4.1, 4.0]}, "highest_power_factor_over_relaxation_time_1e10_W_per_m_K2_s": {"300 K": 7.4, "600 K": 10, "900 K": 11}, "doping_at_that_power_factor_per_cm3": {"300 K": 6e+20, "600 K": 1e+21, "900 K": 1e+21}, "seebeck_coefficient_at_that_power_factor_microvolt_per_K": {"300 K": 153, "600 K": 186, "900 K": 226}, "gap_of_these_bands_eV": 1.5}, "structure": {"cell": {"a": 6.281, "b": 10.658, "c": 13.931}, "sites": [["Cs", "8i", 0, 0, 0.3388], ["Pd", "4a", 0, 0, 0], ["Pd", "8e", 0.25, 0.25, 0], ["S", "16m", 0, 0.1681, 0.1096]], "relaxed_in": "r²SCAN+rVV10", "starting_structure": "a measured one from the Crystallography Open Database"}, "ground_state": {"method": "r²SCAN+rVV10", "program": "dft", "energy_above_hull_meV_per_atom": 0, "magnetic_order": "none"}, "notes_on_the_results": {"notes": ["The undoped crystal's own electrons and holes change the coefficient by 10 μV/K or more up to 10¹⁸ per cm³ at 900 K, and the second set's often at heavier doping and lower temperature too. Those values hang on the gap, and on giving electrons and holes the same relaxation time. r²SCAN usually makes a gap too narrow. HSE06 gives these bands a gap of 2.35 eV.", "The bands have a gap of 1.50 eV, against a gap of 1.51 eV without spin–orbit coupling.", "Within 0.3 eV of their top, the valence bands have maxima at the zone-boundary point k = (0, 1, 1) (one valley), at the zone-boundary point k = (0, 0, 1) (one valley, 0.06 eV lower) and at Γ (one valley, 0.14 eV lower). Here k is in the reciprocal axes of the conventional cell. Valleys with a barrier of under 15 meV between them count as one.", "The undoped values hang on the gap, and the coefficient above all on the assumption that electrons and holes have the same relaxation time. At 900 K they hold only for a perfect crystal, since a real one's defects can outnumber so few carriers. At 300 and 600 K the gap is too wide for the sums to give them.", "The highest power factor is sought among the dopings of 10¹⁷ to 10²¹ per cm³ that give the coefficient the carriers' own sign, and leave the Fermi level within 0.5 eV of the gap. At 600 and 900 K it is still rising at one of those limits.", "The remaining notes are on the crystal's structure and ground state.", "The crystal's relaxation began in space group C2/m with 9 atoms in the primitive cell, and ended within 0.03 Å of the higher symmetry of space group Fmmm."]}, "run_times": {"this_property": ["r²SCAN single point, 2 runs (9 atoms): 5 s (45 k-points) and 17 s (180 k-points) on 4 vCPUs (AMD EPYC).", "r²SCAN single point with band energies (9 atoms, 45 k-points, bands at 112 k-points): 8 s on 16 vCPUs (AMD EPYC).", "r²SCAN single point with band energies, 2 runs (9 atoms, 45 k-points): 10 s (bands at 17 k-points) and 13 s (bands at 56 k-points) on 4 vCPUs (AMD EPYC).", "r²SCAN+SOC single point with band energies, 3 runs (9 atoms, 45 k-points): from 20 s (bands at 62 k-points) to 41 s (bands at 234 k-points) on 16 vCPUs (AMD EPYC), summing to 1.7 min.", "BoltzTraP2, band interpolation and Boltzmann transport (9 atoms, 9 bands, 410 irreducible k-points): 5 s on 4 vCPUs (Intel Xeon).", "BoltzTraP2, band interpolation and search for valleys (9 atoms, 9 bands, 410 irreducible k-points): 3 s on 4 vCPUs (Intel Xeon).", "Together these used 32 vCPU-minutes."]}}